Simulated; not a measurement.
{"material": "amorphous SiO₂/largely crystalline HfO₂ with an oxide layer of Sm", "family": "dipole layers between amorphous silica and largely crystalline hafnia", "design": {"dopant": "Sm", "codopant": null, "share": 50}, "added_cations_1e14_per_cm2": {"Sm": 7.26}, "method": "Learned potentials made this structure. NEP89 quenched the two films, and PET-MAD relaxed them, and then, with every mass set to 25 u, melted the middle of the stack at 5000 K, held it at 3200 K for 4.5 ps, cooled it to 1400 K in 9 ps and then to 100 K, and relaxed it. r²SCAN in our DFT code at 500 eV (PAW, Γ point, dipole correction) then relaxed it for up to 12 steps, towards 0.12 eV/Å. Atoms tagged 0 stayed where the potentials put them, and those tagged 2 moved as one body. The undoped stacks' and crystalline oxides' values were calculated beforehand in our DFT code, with the same PAW files. A threshold shift is the vacuum step of a blank, which is the same stack with a layer of HfO₂, less this stack's. The learned potential is poor for open 4f shells, so it melted Y in place of Sm, and only the DFT relaxation tells the two apart. There Sm is trivalent, with its 4f electrons held in the core, so their levels are left out of the gap.", "check_against_measurements": "This method missed its check: for six elements, differences between mean shifts were 0.32 V off, where 0.25 was allowed and predicting no change gives 0.44. That supports a large change's direction, and not its size. The other quantities are unchecked. No measured shift was compared for Sm.", "limits": "There is no silicon channel, gate metal or fixed charge, and the layer was put at the interface by hand. The potentials have no explicit long-range electrostatics. PET-MAD's energies favour large dipoles more than r²SCAN's do, so it probably exaggerates differences between layers. The slab's free faces can set its gap. The melt's height is fixed by an assumed volume for each oxide, which the added thickness mostly repeats.", "note": "This is one small glass. Its step scatters from glass to glass by 0.6 to 1.2 V, depending on the layer, so only the mean of many is a prediction. A state's shares are as our DFT code divides it among the atoms, and another division would give other shares.", "caution": "Some of these results are doubtful; see the notes after them.", "zero_of_the_shifts": "The blank only adds HfO₂ to HfO₂, which should shift nothing, yet its vacuum step lies 0.26 ± 0.05 V from that of the stack with no layer, for an unknown cause. So the zero of these shifts is unsure by about that much, and those from the blank were mostly more negative than the measured ones.", "threshold_shift_of_all_cells_V": {"mean": -0.612, "standard_error": 0.08, "cells": 127, "mean_from_the_stack_with_no_layer": -0.344}, "r2SCAN": {"vacuum_step_hafnia_less_silica_eV": -1.644, "slab_gap_eV": 4.245, "highest_filled_state_shares": {"O": 0.95, "Si": 0.0, "Hf": 0.05, "Sm": 0.0}, "lowest_empty_state_shares": {"O": 0.54, "Si": 0.03, "Hf": 0.3, "Sm": 0.13}, "threshold_shift_V": -0.214, "largest_force_left_eV_per_angstrom": 0.202, "dopants": {"Sm": {"effective_coordination_number": 5.14, "oxygen_bond_angstrom": 2.32, "share_of_its_oxygens_on_Si": 0.48, "share_of_its_oxygens_on_Hf": 0.52}}, "Si_O_Si_bridges": 41, "oxygens_on_one_Si": 14, "O_O_bonds": 0}, "structure_from_the_learned_potentials": {"cell_angstrom": [10.5, 10.5, 30.0], "elements": "O O Si O Si O O O O O Si Si O O O O O O O Si O O Si O O O O O Si O O O O Si O Si O Si O O Si O O O Si O O O Si O Si Si Si Si Si O O O O O O O O O Si Si Si Si O Si O Si Hf O O O Hf Hf O O O O O O Hf Hf O O O O O O O O O O O O O O O Hf Hf O O Hf Hf O O Hf Hf O O O Hf O O Hf Hf Hf O Hf O O O O O Hf O O Hf Hf O Hf O O O O Hf Hf O O Hf Hf Sm Sm O Sm O O O Sm O O O O Sm O Sm O Sm O O Sm", "tags": "00010011011110000011101100110101000001010110010010111111110011111000000011221221212122212111122122222211211112222122112211212112221121111212111211111111111111111111", "positions_angstrom": [[3.497, 2.172, 6.561], [4.709, 10.22, 8.888], [0.591, 2.062, 8.923], [7.421, 2.564, 9.601], [2.102, 1.363, 6.571], [1.678, 7.81, 5.463], [9.206, 2.866, 12.343], [2.77, 3.825, 12.102], [9.574, 1.588, 8.579], [8.872, 0.721, 10.848], [6.785, 3.976, 10.035], [10.455, 5.388, 14.496], [5.474, 3.867, 11.001], [1.025, 2.388, 5.905], [9.637, 4.157, 6.654], [4.038, 8.484, 6.115], [7.383, 0.137, 8.53], [5.687, 0.768, 6.721], [5.323, 7.961, 10.658], [4.413, 3.971, 12.259], [10.413, 6.128, 10.487], [10.448, 8.305, 9.196], [4.623, 1.002, 9.916], [7.978, 4.687, 10.922], [1.365, 6.654, 7.843], [8.922, 6.267, 8.274], [8.084, 7.698, 10.27], [2.402, 7.894, 10.138], [2.509, 8.99, 6.221], [7.012, 9.278, 12.119], [2.26, 10.498, 5.696], [3.283, 1.09, 10.753], [4.19, 7.248, 8.491], [8.236, 1.189, 9.398], [9.948, 6.637, 5.928], [6.011, 10.142, 7.862], [7.526, 5.428, 6.234], [3.974, 7.247, 10.081], [5.747, 3.474, 6.635], [4.872, 5.21, 13.243], [4.978, 2.168, 7.175], [10.434, 3.898, 15.121], [9.865, 5.289, 12.925], [4.911, 2.234, 8.818], [9.001, 5.64, 6.782], [6.908, 6.691, 12.314], [5.216, 6.1, 6.595], [1.629, 1.094, 8.119], [8.617, 4.363, 12.367], [0.963, 3.523, 8.282], [6.358, 5.804, 13.516], [9.439, 7.053, 9.598], [6.244, 0.167, 12.441], [4.249, 10.21, 14.756], [6.837, 7.918, 11.28], [3.644, 5.918, 10.895], [4.636, 2.641, 13.214], [2.851, 0.549, 14.801], [6.573, 4.87, 8.688], [2.074, 9.091, 7.773], [9.481, 6.213, 15.501], [5.853, 0.844, 11.005], [0.325, 0.985, 12.884], [4.772, 10.31, 13.188], [9.984, 1.608, 11.651], [6.244, 4.941, 7.081], [4.938, 7.596, 7.123], [1.471, 7.997, 8.769], [6.199, 8.6, 7.395], [1.042, 6.544, 6.244], [1.518, 5.007, 5.96], [0.704, 3.779, 6.68], [0.97, 6.074, 18.93], [8.152, 2.199, 15.883], [6.313, 6.557, 22.722], [9.813, 4.034, 22.532], [4.108, 1.21, 18.987], [8.063, 5.442, 23.014], [8.059, 9.321, 24.468], [3.075, 9.897, 18.517], [6.313, 4.033, 22.53], [9.652, 6.953, 18.766], [2.813, 6.557, 22.724], [0.418, 9.683, 18.044], [4.562, 5.443, 23.014], [1.061, 0.194, 23.0], [8.066, 6.882, 24.534], [4.555, 5.234, 20.917], [9.812, 1.314, 22.714], [7.789, 2.926, 20.105], [6.123, 7.848, 20.161], [8.738, 9.769, 15.865], [6.561, 5.364, 18.616], [4.56, 9.322, 24.472], [4.563, 6.882, 24.537], [2.282, 4.45, 18.556], [6.31, 9.285, 22.518], [4.561, 4.068, 24.483], [9.813, 6.56, 22.712], [4.561, 1.626, 24.529], [9.813, 9.288, 22.516], [6.314, 8.032, 24.105], [3.015, 4.022, 20.418], [4.83, 2.997, 19.679], [2.813, 9.283, 22.518], [7.645, 7.044, 19.215], [1.228, 2.681, 18.229], [1.247, 8.907, 15.631], [4.438, 10.438, 20.772], [1.062, 5.442, 23.013], [9.813, 8.03, 24.099], [1.063, 4.068, 24.485], [1.062, 1.626, 24.531], [2.423, 2.171, 19.901], [2.813, 8.031, 24.105], [2.812, 1.309, 22.713], [8.033, 9.168, 18.919], [5.809, 5.966, 16.661], [9.813, 2.776, 24.112], [6.312, 2.775, 24.11], [10.356, 2.021, 19.604], [1.85, 10.433, 16.843], [8.061, 4.068, 24.486], [0.52, 1.487, 16.658], [2.811, 4.033, 22.529], [1.008, 4.891, 20.773], [3.954, 8.716, 15.311], [4.561, 0.193, 22.998], [1.058, 6.881, 24.534], [6.312, 1.31, 22.716], [6.429, 9.77, 20.3], [9.539, 3.709, 20.393], [8.062, 1.626, 24.533], [2.668, 9.161, 20.385], [1.176, 10.271, 20.875], [2.047, 7.384, 19.933], [5.416, 0.418, 15.669], [1.061, 9.321, 24.471], [2.498, 7.244, 15.579], [8.062, 0.196, 22.999], [10.122, 4.25, 18.414], [8.11, 5.443, 20.764], [6.321, 4.24, 20.313], [2.812, 2.775, 24.108], [1.613, 5.72, 11.654], [9.8, 10.374, 19.821], [0.624, 2.123, 10.564], [6.882, 9.699, 16.919], [6.491, 4.208, 16.142], [7.403, 4.465, 13.497], [6.363, 6.632, 14.859], [9.566, 1.017, 14.915], [1.303, 6.752, 17.081], [3.901, 6.188, 16.467], [7.994, 0.229, 20.973], [1.42, 6.136, 14.139], [9.914, 8.121, 16.769], [2.939, 1.717, 17.435], [8.744, 4.143, 16.55], [5.89, 0.313, 18.594], [2.66, 1.569, 12.694], [7.055, 7.488, 17.269], [7.19, 1.037, 13.415], [6.218, 2.418, 14.823]]}, "structure_after_r2SCAN": {"cell_angstrom": [10.5, 10.5, 30.0], "elements": "O O Si O Si O O O O O Si Si O O O O O O O Si O O Si O O O O O Si O O O O Si O Si O Si O O Si O O O Si O O O Si O Si Si Si Si Si O O O O O O O O O Si Si Si Si O Si O Si Hf O O O Hf Hf O O O O O O Hf Hf O O O O O O O O O O O O O O O Hf Hf O O Hf Hf O O Hf Hf O O O Hf O O Hf Hf Hf O Hf O O O O O Hf O O Hf Hf O Hf O O O O Hf Hf O O Hf Hf Sm Sm O Sm O O O Sm O O O O Sm O Sm O Sm O O Sm", "tags": "00010011011110000011101100110101000001010110010010111111110011111000000011221221212122212111122122222211211112222122112211212112221121111212111211111111111111111111", "positions_angstrom": [[3.497, 2.172, 6.561], [4.709, 10.22, 8.888], [0.591, 2.062, 8.923], [7.423, 2.562, 9.575], [2.102, 1.363, 6.571], [1.678, 7.81, 5.463], [9.15, 2.782, 12.383], [2.713, 3.864, 11.995], [9.574, 1.588, 8.579], [8.843, 0.678, 10.834], [6.788, 3.968, 10.019], [10.355, 5.161, 14.564], [5.471, 3.898, 10.963], [1.025, 2.388, 5.905], [9.637, 4.157, 6.654], [4.038, 8.484, 6.115], [7.383, 0.137, 8.53], [5.687, 0.768, 6.721], [5.3, 7.999, 10.653], [4.351, 4.074, 12.154], [10.308, 6.162, 10.534], [10.448, 8.305, 9.196], [4.623, 1.007, 9.882], [7.996, 4.634, 10.913], [1.365, 6.654, 7.843], [8.922, 6.267, 8.274], [8.046, 7.757, 10.223], [2.401, 7.865, 10.139], [2.509, 8.99, 6.221], [6.98, 9.296, 12.111], [2.26, 10.498, 5.696], [3.249, 1.065, 10.646], [4.19, 7.248, 8.491], [8.236, 1.189, 9.398], [9.948, 6.637, 5.928], [6.011, 10.142, 7.862], [7.526, 5.428, 6.234], [3.985, 7.237, 10.078], [5.747, 3.474, 6.635], [4.809, 5.275, 13.204], [4.978, 2.168, 7.175], [10.254, 3.634, 15.105], [9.801, 5.185, 12.98], [4.911, 2.234, 8.818], [9.001, 5.64, 6.782], [6.895, 6.678, 12.248], [5.216, 6.1, 6.595], [1.629, 1.094, 8.119], [8.558, 4.294, 12.377], [0.963, 3.523, 8.282], [6.326, 5.801, 13.454], [9.401, 7.082, 9.589], [6.224, 0.205, 12.375], [4.175, 10.001, 14.518], [6.817, 7.94, 11.256], [3.69, 5.908, 10.903], [4.554, 2.735, 13.121], [2.826, 0.402, 14.732], [6.573, 4.87, 8.688], [2.074, 9.091, 7.773], [9.4, 5.964, 15.586], [5.869, 0.892, 10.946], [0.283, 0.893, 12.812], [4.698, 10.401, 13.01], [9.946, 1.568, 11.624], [6.244, 4.941, 7.081], [4.938, 7.596, 7.123], [1.471, 7.997, 8.769], [6.199, 8.6, 7.395], [1.042, 6.544, 6.244], [1.518, 5.007, 5.96], [0.704, 3.779, 6.68], [1.087, 6.152, 18.873], [7.891, 1.991, 16.075], [6.447, 6.635, 22.607], [9.947, 4.112, 22.417], [4.216, 1.295, 18.876], [8.197, 5.519, 22.899], [8.193, 9.398, 24.353], [3.202, 9.979, 18.407], [6.447, 4.11, 22.415], [9.77, 7.038, 18.805], [2.947, 6.634, 22.609], [0.534, 9.652, 17.962], [4.696, 5.52, 22.899], [1.195, 0.272, 22.885], [8.2, 6.96, 24.419], [4.701, 5.32, 20.792], [9.946, 1.391, 22.599], [7.956, 3.086, 19.685], [6.188, 7.92, 20.027], [8.965, 9.822, 15.688], [6.774, 5.398, 18.472], [4.694, 9.399, 24.357], [4.697, 6.959, 24.422], [2.434, 4.53, 18.48], [6.444, 9.362, 22.404], [4.695, 4.146, 24.368], [9.947, 6.637, 22.597], [4.694, 1.704, 24.414], [9.947, 9.365, 22.402], [6.447, 8.109, 23.99], [3.165, 4.094, 20.312], [4.968, 3.057, 19.615], [2.947, 9.36, 22.403], [7.752, 7.131, 19.128], [1.372, 2.767, 18.134], [1.455, 8.805, 15.657], [4.558, 10.52, 20.664], [1.196, 5.52, 22.898], [9.947, 8.107, 23.984], [1.197, 4.146, 24.37], [1.196, 1.703, 24.416], [2.556, 2.249, 19.78], [2.947, 8.108, 23.99], [2.946, 1.386, 22.598], [8.115, 9.222, 18.853], [5.885, 6.08, 16.603], [9.947, 2.853, 23.997], [6.446, 2.852, 23.995], [10.527, 2.11, 19.548], [1.93, 10.448, 16.786], [8.195, 4.145, 24.372], [0.62, 1.515, 16.66], [2.945, 4.11, 22.414], [1.148, 4.964, 20.701], [3.898, 8.422, 14.625], [4.695, 0.27, 22.883], [1.192, 6.958, 24.419], [6.446, 1.387, 22.601], [6.532, 9.851, 20.176], [9.701, 3.781, 20.286], [8.196, 1.703, 24.418], [2.838, 9.223, 20.281], [1.383, 10.361, 20.781], [2.206, 7.456, 19.834], [5.293, 0.11, 15.541], [1.195, 9.398, 24.356], [2.539, 7.123, 15.482], [8.196, 0.273, 22.884], [10.299, 4.337, 18.385], [8.199, 5.511, 20.699], [6.459, 4.309, 20.2], [2.946, 2.852, 23.993], [1.559, 5.803, 11.716], [9.938, 10.402, 19.773], [0.593, 2.127, 10.568], [7.066, 9.877, 16.759], [6.302, 4.22, 16.129], [7.314, 4.431, 13.457], [6.395, 6.647, 14.788], [9.606, 1.257, 14.841], [1.316, 6.624, 16.985], [3.997, 6.433, 16.615], [8.057, 0.364, 20.868], [1.339, 5.901, 14.24], [9.956, 8.054, 16.648], [3.095, 1.809, 17.295], [8.511, 3.996, 16.814], [6.012, 0.45, 18.506], [2.6, 1.566, 12.604], [7.227, 7.558, 17.161], [7.103, 1.067, 13.406], [5.939, 2.358, 14.857]]}, "notes_on_the_results": {"known_limit": "Where our DFT code holds a lanthanide's 4f shell in the core, it uses pslibrary's PAW files with an added f projector. That projector was set by agreement with VASP, so a repeat in VASP isn't wholly independent. "}, "run_times": ["melt and quench of 2 cells with the learned potential PET-MAD, 64 runs (164 atoms): 2,172 to 5,386 s each on 4 vCPUs (AMD EPYC, Intel Xeon).", "r²SCAN relaxation in our DFT code, 128 runs (164 atoms): 154 to 1,190 s each on 16 vCPUs (AMD EPYC, Intel Xeon).", "HSE06 single point in our DFT code, 4 runs (164 atoms): 457 to 624 s each on 16 vCPUs (AMD EPYC)."]}